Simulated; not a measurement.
{"material": "Two layers of MoS₂, parallel, under a vertical pressure of 2 GPa", "series": ["Two layers of MoS₂, parallel: the vertical pressure changes"], "method": "Plane-wave PAW DFT in VASP, with static nuclei and a dipole correction, for a free-standing stack. It's relaxed in r²SCAN+rVV10 at 380 eV and 12×12 k-points, and again in each of rev-vdW-DF2, optB86b-vdW and LDA, on that method's own lattice. The lattice is the lone layer's. HSE06-D3(BJ) gives single points on the r²SCAN+rVV10 structures, at 350 eV and 9×9 k-points. Levels are generalised Kohn–Sham ones, on the mesh and the lines of symmetry, or for HSE06 on its mesh and at the main method's edges and valleys. Spin–orbit coupling is left out unless it's named, and starts with spin were tried in r²SCAN+rVV10. Each layer's type of structure is assumed, and it may never have been made in that form. The whole upper layer is shifted along the cell's long diagonal, and at each shift only its mean place in the plane is held. Each stacking keeps its symmetry, which in the hollows is threefold. Barriers and stresses are read from a Fourier series through those energies and slopes. The pressure is a constant force on the outermost atoms, whose work the energies include. Real bilayers switch by moving their walls, so the barrier gives no coercive field. The FFT grids are set by hand, so that compared runs share them, and VASP warns wherever one is under its accurate size.", "definitions": "In the eclipsed stacking the facing anions lie over each other, and the hollow ones are a third and two thirds of the cell's long diagonal from it. A stacking's letters are its planes' sites from the bottom, with capitals for the anions and a space between layers. Two layers are parallel if the sites run the same way from the first plane of each to its second. The binding energy is against the layers alone on the same lattice, per area of one interface, and a spacing is between the facing planes of atoms. The potential's step is the electrostatic potential in the vacuum above less that below, and so is positive where the dipole points up. An electron's vacuum level is that much higher below than above. The polarisation is the dipole per area, which is ε₀ times the step. The moved electrons are those that cross the middle of a gap as the layers are put together.", "known_errors": ["Against measurements, r²SCAN+rVV10's mean absolute error, as a share of their mean, is 16% for the steps of BN's and four dichalcogenides' parallel stacks of 2 to 6 layers (chiefly Wang et al., arXiv:2108.07659, and Cao et al., arXiv:2407.20303; 14 values, mostly too low; 18% in changes between like cases, with 13 of 16 the right way; mark met); 2.8% for a BN bilayer's steps up to 1.7 GPa (arXiv:2609.30491; 5 values, mostly too high; 13% in changes between like cases, with 10 of 10 the right way; mark met); 6% for the splittings at K between the layers of WSe₂ (2 values; 36% in changes between like cases, with 1 of 1 the right way; mark met); 7% for bilayers' shear modes (10 values, mostly too low; 29% in changes between like cases, with 4 of 4 the right way; mark met); 6% for their breathing modes (7 values, mostly too low; 48% in changes between like cases, with 5 of 5 the right way; mark met); 51% for a shear wall's width in WS₂ (Weston et al., arXiv:1911.12664, who don't define it; 1 value, too high; mark missed); 0.3% for hexagonal layers' lattice constants, against their bulk crystals' (11 values, mostly too high; 2.2% in changes between like cases, with 53 of 53 the right way; mark met); 1.6% for the distances between layers' middles, against their bulk crystals' (13 values, mostly too high; 3.4% in changes between like cases, with 67 of 67 the right way; mark met). The marks are our own, and were set beforehand.", "Barriers and binding energies weren't checked against measurements. In an early sample of these bilayers, the bridge's energy differs from the RPA's by 6% (40 cases, and 30% at worst) in r²SCAN+rVV10, and by 77% (40 cases, mostly above, and 124% at worst) in HSE06-D3(BJ). Neither the RPA nor HSE06-D3(BJ) has its own spacings, on which that energy depends steeply.", "The LDA has no long-range dispersion. Its binding energies in an early sample of bilayers differ from r²SCAN+rVV10's by 34% (144 cases, mostly below, and 50% at worst).", "In an early sample, Quantum ESPRESSO differs from VASP by 7% (47 cases, mostly below, and at worst −9.9 against +1.9 mV) in the step, and 11% (56 cases, mostly below, and 18% at worst) in the bridge's energy. Each such percentage is the sum of the differences' sizes over the sum of the values'. A later case can differ by more than the sample's worst.", "A Janus layer's own step differs between the codes through Quantum ESPRESSO's potentials, which were made for PBE. In one MoSSe layer its step is 11% under VASP's with PseudoDojo's and 5% over with SG15's, while harder potentials move VASP's by under 2%.", "Band edges and gaps weren't checked against measurements. These methods' gaps, HSE06's included, are usually under a free layer's quasiparticle gap."], "layers_from_the_bottom": [{"layer": "MoS₂", "structure": "trigonal prismatic (H)", "r²SCAN+rVV10": {"own_lattice_constant_A": 3.171, "strain_percent": 0.0, "size_of_its_own_step_V": 0.0}}], "symmetry": "The two hollow stackings are each other's mirror images, with the same energy and opposite dipoles. So only the first is listed, and the bridge and the eclipsed stacking have no vertical dipole.", "lattice_constant_A": {"r²SCAN+rVV10": 3.171, "rev-vdW-DF2": 3.163, "optB86b-vdW": 3.161, "LDA": 3.12}, "stackings": {"first hollow": {"sites": "AbA BcB", "spacing_A": {"r²SCAN+rVV10": 2.903, "rev-vdW-DF2": 2.823, "optB86b-vdW": 2.835, "LDA": 2.709}, "potential's_step_mV": {"r²SCAN+rVV10": -82.6, "rev-vdW-DF2": -91.1, "optB86b-vdW": -87.8, "LDA": -115.6, "HSE06-D3(BJ)": -77.5}, "upward_force_left_on_the_upper_layer_eV_per_A_per_cell": {"HSE06-D3(BJ)": -0.154}, "electrons_moved_up_1e12_per_cm2": {"r²SCAN+rVV10": [2.81]}, "rise_of_the_mean_potential_at_the_atoms_between_the_layers_mV": {"r²SCAN+rVV10": -80.2, "rev-vdW-DF2": -88.3, "rev-vdW-DF2 with spin–orbit coupling": -88.2, "optB86b-vdW": -85.1, "LDA": -111.3, "HSE06": -75.7}, "shear_mode_of_rigid_layers_per_cm": {"r²SCAN+rVV10": 27.8, "rev-vdW-DF2": 29.6, "optB86b-vdW": 29.1, "LDA": 33.3}, "breathing_mode_of_rigid_layers_per_cm": {"r²SCAN+rVV10": 48.6, "rev-vdW-DF2": 49.6, "optB86b-vdW": 48.9, "LDA": 51.4}, "gap_eV": {"r²SCAN+rVV10": 1.111, "rev-vdW-DF2": 1.072, "rev-vdW-DF2 with spin–orbit coupling": 1.065, "optB86b-vdW": 1.1, "LDA": 0.974, "HSE06": 1.515}, "valence_and_conduction_edges_against_the_vacuum_above_eV": {"r²SCAN+rVV10": [-5.596, -4.485], "rev-vdW-DF2": [-5.59, -4.518], "rev-vdW-DF2 with spin–orbit coupling": [-5.588, -4.523], "optB86b-vdW": [-5.559, -4.459], "LDA": [-5.478, -4.504], "HSE06": [-5.832, -4.317]}, "their_places": {"r²SCAN+rVV10": ["Γ, with 46% and 54% on the layers from the bottom", "K, with 100% and 0% on the layers from the bottom"], "rev-vdW-DF2 with spin–orbit coupling": ["Γ, with 46% and 54% on the layers from the bottom", "K, with 100% and 0% on the layers from the bottom"], "HSE06": ["Γ, with 46% and 54% on the layers from the bottom", "K, with 100% and 0% on the layers from the bottom"]}, "splitting_of_the_top_two_filled_levels_at_K_meV": {"r²SCAN+rVV10": 90.0, "rev-vdW-DF2": 101.0, "rev-vdW-DF2 with spin–orbit coupling": 101.0, "optB86b-vdW": 97.0, "LDA": 131.0, "HSE06": 86.0}}, "bridge": {"sites": "midway between the hollows", "energy_over_the_first_hollow_meV_per_cell": {"r²SCAN+rVV10": 25.49, "LDA": 33.86, "HSE06-D3(BJ)": 36.84}, "spacing_A": {"r²SCAN+rVV10": 3.0, "LDA": 2.836}, "upward_force_left_on_the_upper_layer_eV_per_A_per_cell": {"HSE06-D3(BJ)": -0.141}}, "eclipsed": {"sites": "AbA AbA", "energy_over_the_first_hollow_meV_per_cell": {"r²SCAN+rVV10": 130.88, "optB86b-vdW": 132.26, "LDA": 144.0, "HSE06-D3(BJ)": 182.42}, "spacing_A": {"r²SCAN+rVV10": 3.463, "rev-vdW-DF2": 3.411, "optB86b-vdW": 3.416, "LDA": 3.387}, "upward_force_left_on_the_upper_layer_eV_per_A_per_cell": {"HSE06-D3(BJ)": -0.113}}}, "sliding_between_the_hollows": {"change_in_the_step_from_the_first_to_the_second_mV": {"r²SCAN+rVV10": 165.1, "rev-vdW-DF2": 182.2, "optB86b-vdW": 175.6, "LDA": 231.2, "HSE06-D3(BJ)": 155.0}, "half_the_change_in_polarisation_pC_per_m": {"r²SCAN+rVV10": 0.731, "rev-vdW-DF2": 0.807, "optB86b-vdW": 0.777, "LDA": 1.024, "HSE06-D3(BJ)": 0.686}, "methods_agree_on_that_change's_sign": "yes", "barrier_from_the_lower_hollow_meV_per_cell": {"r²SCAN+rVV10": 25.49, "LDA": 33.86}, "barrier_from_the_lower_hollow_meV_per_A2": {"r²SCAN+rVV10": 2.926, "LDA": 4.015}, "largest_shear_stress_out_of_the_lower_hollow_MPa": {"r²SCAN+rVV10": 802.0, "optB86b-vdW": 872.0, "LDA": 1130.0}}, "lone_wall_between_opposite_domains": {"model": "These are worked out from each method's sliding curve and the layer's stiffness, by the continuum Frenkel–Kontorova model of two flat sheets that share the strain, and not from a cell with a wall in it. A shear wall runs along the slip, and a tensile one across it. The width is the slip over its steepest gradient.", "layer's_C11_and_C12_N_per_m": {"r²SCAN+rVV10": [144.5, 36.0], "rev-vdW-DF2": [137.9, 32.2], "optB86b-vdW": [138.8, 32.5], "LDA": [146.7, 33.5]}, "shear_wall's_energy_eV_per_nm": {"r²SCAN+rVV10": 1.211, "rev-vdW-DF2": 1.263, "optB86b-vdW": 1.246, "LDA": 1.435}, "shear_wall's_width_nm": {"r²SCAN+rVV10": 3.11, "rev-vdW-DF2": 2.9, "optB86b-vdW": 2.96, "LDA": 2.67}, "tensile_wall's_energy_eV_per_nm": {"r²SCAN+rVV10": 1.976, "rev-vdW-DF2": 2.041, "optB86b-vdW": 2.013, "LDA": 2.311}, "tensile_wall's_width_nm": {"r²SCAN+rVV10": 5.08, "rev-vdW-DF2": 4.69, "optB86b-vdW": 4.78, "LDA": 4.3}}, "r²SCAN+rVV10_along_the_long_diagonal": {"shift_from_the_eclipsed_stacking_A": [0.0, 0.915, 1.831, 2.289, 2.746], "energy_meV_per_cell": [130.88, 79.55, 0.0, 14.34, 25.49], "spacing_A": [3.463, 3.228, 2.903, 2.958, 3.0], "potential's_step_mV": [0.0, -15.0, -82.6, -54.1, 0.0]}, "r²SCAN+rVV10_structure_in_the_first_hollow": {"cell_A": [[2.7463, -1.5856, 0.0], [2.7463, 1.5856, 0.0], [0.0, 0.0, 24.0]], "fractional_positions": {"S": "0.0000 0.0000 0.3101; 0.0000 0.0000 0.4395; 0.3333 0.3333 0.5605; 0.3333 0.3333 0.6899", "Mo": "0.3333 0.3333 0.3748; 0.6667 0.6667 0.6252"}}, "run_times": ["r²SCAN+rVV10 relaxation in VASP, 5 runs (3 to 6 atoms): 48 to 401 s each on 8 vCPUs (AMD EPYC, Intel Xeon).", "r²SCAN+rVV10 relaxation in VASP, 6 runs (3 to 6 atoms): 91 to 436 s each on 16 vCPUs (AMD EPYC, Intel Xeon).", "r²SCAN+rVV10 single point and bands in VASP (6 atoms): 156 s on 16 vCPUs (AMD EPYC).", "r²SCAN+rVV10 single points in VASP (6 atoms): 363 s on 8 vCPUs (AMD EPYC).", "rev-vdW-DF2 relaxation in VASP, 9 runs (3 to 6 atoms): 22 to 275 s each on 8 vCPUs (AMD EPYC).", "rev-vdW-DF2 single point and bands in VASP (6 atoms): 66 s on 8 vCPUs (Intel Xeon).", "rev-vdW-DF2 single point and bands with spin–orbit coupling in VASP (6 atoms): 319 s on 16 vCPUs (AMD EPYC).", "rev-vdW-DF2 single points in VASP (6 atoms): 156 s on 8 vCPUs (AMD EPYC).", "optB86b-vdW relaxation in VASP, 9 runs (3 to 6 atoms): 32 to 355 s each on 8 vCPUs (AMD EPYC, Intel Xeon).", "optB86b-vdW single point and bands in VASP (6 atoms): 86 s on 8 vCPUs (AMD EPYC).", "optB86b-vdW single points in VASP (6 atoms): 206 s on 8 vCPUs (AMD EPYC).", "LDA relaxation in VASP, 9 runs (3 to 6 atoms): 15 to 276 s each on 8 vCPUs (AMD EPYC, Intel Xeon).", "LDA single point and bands in VASP (6 atoms): 75 s on 8 vCPUs (AMD EPYC).", "LDA single points in VASP (6 atoms): 185 s on 8 vCPUs (Intel Xeon).", "HSE06-D3(BJ) single point in VASP, 3 runs (6 atoms): 529 to 1,033 s each on 32 vCPUs (AMD EPYC, Intel Xeon).", "r²SCAN+rVV10 single points with spin in VASP (6 atoms): 445 s on 8 vCPUs (AMD EPYC).", "r²SCAN+rVV10 single points of the layers, together and alone, in VASP (6 atoms): 183 s on 8 vCPUs (AMD EPYC)."]}